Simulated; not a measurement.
{"formula": "CoRu2Al3", "space_group": "P4/mmm", "property": "magnetic moments under pressure", "method": {"name": "r²SCAN, from cells of slightly less and more volume with the shape and atoms relaxed, at 0 K", "program": "dft", "known_error": "In our tests of r²SCAN on three strongly magnetic metals, the net moment's fall with pressure was within 12% of the measured one in two of them, but three times too small in YFe₂, and in 29 crystals whose d ln m/d ln V was 1 or more, another meta-GGA found no magnetic order in half, and typically differed by a factor of two in the rest."}, "notes": ["The remaining notes are on the crystal's structure and ground state.", "r²SCAN puts the magnetic metals Cr, Fe and Co too low in energy beside many of their compounds, so one that has been made can seem unstable, most of all where that element is among its competing phases.", "r²SCAN can give a metal moments that are too large, or that the real one lacks, and can choose the wrong order."], "caution": "The crystal's structure or ground state is in some doubt; see the notes after the results.", "values": {"log_moment_slope_with_log_volume": 6.41, "hydrostatic_bulk_modulus_GPa": 197}, "structure": {"cell": {"a": 2.945, "c": 8.796}, "sites": [["Co", "1a", 0, 0, 0], ["Ru", "2g", 0, 0, 0.327], ["Al", "1d", 0.5, 0.5, 0.5], ["Al", "2h", 0.5, 0.5, 0.1594]], "relaxed_in": "r²SCAN", "starting_structure": "a calculated one from the Alexandria database"}, "ground_state": {"method": "r²SCAN", "program": "dft", "energy_above_hull_meV_per_atom": 22, "magnetic_order": "antiferromagnetic"}, "notes_on_the_results": {"notes": ["With 2% less and more volume (steps of 0.02 in ln V), and the shape and atoms relaxed, in the same magnetic order, the pressure changes by +4.14 and −3.76 GPa, which is a bulk modulus of 197 GPa. Each 1% of volume changes a by 0.36% and c by 0.28%.", "The integral of the spin density's size, which is 0.16 μB per atom, changes by −12.66% when squeezed and by +12.98% when stretched, so d ln m/d ln V is 6.41.", "The remaining notes are on the crystal's structure and ground state.", "Another structure of this formula, one built by analogy with a form of NiRu₂Al₃, in space group Cmmm, lies 8 meV per atom below the crystal.", "In its magnetic order, a distortion strains the crystal by up to 0.4%, which is averaged out in the structure that is given."]}, "run_times": {"this_property": ["r²SCAN relaxation in a fixed cell, 6 runs (12 atoms, 576 k-points, spin-polarised): from 12 s (3 steps) to 46 s (4 steps) on 16 vCPUs, summing to 3.0 min."]}}